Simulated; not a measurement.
{"material": "amorphous Ge₄₆Si₁₇Se₃₇", "family": "infrared chalcogenide glasses", "design": {"base": "Ge", "second": "Si", "second_percent": 17, "third": "Se", "third_percent": 37, "fourth": null, "fourth_percent": 0}, "nominal_atomic_percent": {"Ge": 46.0, "Se": 37.0, "Si": 17.0}, "method": "One cell of this glass, which learned potentials quenched from the melt and DFT then relaxed. One cell's values scatter about the glass's. The melts were cooled under a load, which was chosen to bring six trial glasses near their measured densities. So fast a quench leaves more disorder than a real glass has, and the composition may really crystallise or unmix. VASP then calculated the cells in r²SCAN+rVV10 at one k-point, without spin. A cell counts as relaxed if no force is over 0.15 eV/Å. A learned potential proposes how the ions follow a strain or a field, and directions in which it slides are pinned. That can leave one cell's modulus a fifth too high. The moduli are Voigt's averages, an upper bound. Neighbours are counted within 0.4 Å of the sum of their covalent radii but not across four-membered rings, and their means are over the atoms. The mean bond length averages each kind of bond's median. The formation energy is from the elements' crystals and molecules, whose runs had their own cutoff and k-meshes, with no correction. The electrons' responses are plain r²SCAN's. The spectrum is of independent electrons on a finer mesh, with the empty bands raised by HSE06's shift. Tauc's line is fitted where α is 100,000 to 400,000 per cm. The index is at 1550 nm, from that spectrum alone. The index leaves out the defects' absorption, below the Tauc gap or under 0.25 eV in r²SCAN. From that cut up to the foot of the range of Tauc's fit, or to 0.2 eV above the cut if that is higher, ε₂ is capped by a curve of Tauc's form, (1 − cut/E)², which is scaled to meet the spectrum there, so that ε₂ falls to zero with no step. That shape is a choice. The cut, and the share of ε₂ that the cap keeps, are the whole glass's. A nearly gapless cell's index can be a fifth from the others'.", "check_against_measurements": {"summary": "Against measurements on chalcogenide films and glasses, this method's mean error, and its root-mean-square error in a change, were: density 3% low and 4% (32 cases, and 1 with no value); Young's modulus 14% low and 20% (32 cases); index 7% high and 11% (18 cases); dielectric constant κ 4% high and 24% (8 cases, and 2 with no value); Tauc gap 22% low and 29% (27 cases). Over amorphous materials of all sorts, they were 1% high and 2% for 50 bond lengths, and 1% high and 13% for 53 coordination numbers. Between like materials the Tauc gap did no better than predicting no change. There were too few cases to judge dielectric constant κ. No formation energy or thermal conductivity was compared. The check didn't have the cap on the spectrum, so the errors with that are untested.", "properties": {"density": {"bar": "met", "least_change_taken_as_resolved": "10%"}, "Young's modulus": {"bar": "missed, with an error in a change of 20%, against a bar of 13% and 44% for predicting no change", "least_change_taken_as_resolved": "22%"}, "refractive index": {"bar": "missed, with an error in a change of 11%, against a bar of 3.5% and 22% for predicting no change", "least_change_taken_as_resolved": "13%"}, "mean bond length": {"bar": "missed, with an error in a change of 2.7% among films, against a bar of 2% and 22% for predicting no change", "least_change_taken_as_resolved": "4%"}, "mean coordination number": {"bar": "missed, with an error in a change of 13% (15% among films), against a bar of 10% and 69% for predicting no change", "least_change_taken_as_resolved": "17%"}}, "failed": {"Tauc gap, between like materials": "an error in a change of 29%, against a bar of 9% and 24% for predicting no change"}}, "atoms_in_the_cell": {"Ge": 46, "Se": 37, "Si": 17}, "density_g_per_cm3": 4.428, "youngs_modulus_gpa": null, "mean_coordination": 3.3, "mean_bond_length_angstrom": 2.442, "formation_energy_ev_per_atom": -0.064, "static_dielectric_constant": 17.13, "refractive_index": 3.504, "tauc_gap_ev": 0.882, "bulk_modulus_gpa": null, "shear_modulus_gpa": null, "electronic_dielectric_constant": 12.649, "hse06_gap_between_levels_at_gamma_ev": 0.798, "failures": [], "structure_from_the_learned_potential": {"cubic_cell_side_angstrom": 13.716, "positions_angstrom": {"Ge": [[8.157, 12.225, 3.812], [5.264, 10.175, 10.806], [6.902, 9.507, 0.622], [4.569, 0.655, 7.26], [3.52, 13.327, 3.278], [10.644, 5.047, 13.649], [13.44, 2.582, 11.605], [4.597, 6.347, 10.38], [10.344, 8.848, 1.479], [4.209, 5.295, 12.673], [2.722, 7.663, 9.372], [0.821, 8.756, 6.301], [10.91, 0.712, 5.391], [5.566, 5.013, 8.602], [0.677, 1.906, 6.14], [12.936, 4.87, 12.699], [2.445, 10.166, 2.252], [9.77, 7.381, 13.256], [8.745, 10.72, 1.716], [9.353, 7.624, 3.442], [9.195, 10.03, 8.62], [3.146, 11.342, 0.125], [6.355, 7.989, 10.753], [5.506, 11.094, 13.08], [2.879, 10.028, 10.065], [10.545, 1.793, 12.212], [7.835, 4.538, 5.352], [0.704, 0.57, 13.044], [6.576, 13.401, 12.914], [5.321, 1.497, 9.615], [8.015, 7.912, 8.941], [12.049, 11.917, 13.613], [2.777, 13.708, 0.753], [0.123, 8.594, 13.143], [13.357, 0.429, 7.866], [13.528, 8.208, 3.912], [10.904, 10.27, 10.446], [12.424, 11.663, 7.784], [10.3, 3.837, 2.128], [7.17, 11.326, 9.689], [1.57, 10.402, 12.162], [9.607, 12.097, 13.584], [3.102, 5.139, 5.594], [2.914, 1.018, 5.359], [6.142, 2.704, 4.643], [7.26, 6.21, 7.217]], "Se": [[6.505, 5.633, 13.575], [0.966, 11.236, 6.589], [5.586, 8.594, 2.427], [10.042, 3.074, 5.774], [5.955, 6.705, 5.209], [0.049, 10.616, 2.835], [9.743, 6.438, 9.652], [8.545, 5.305, 3.0], [10.307, 7.665, 5.64], [6.104, 13.246, 2.45], [10.342, 0.852, 9.955], [2.151, 7.73, 2.853], [12.926, 8.274, 8.019], [8.744, 10.741, 11.719], [7.079, 13.697, 10.451], [5.399, 2.84, 0.94], [9.247, 3.851, 12.185], [1.75, 13.701, 9.077], [6.891, 3.276, 9.59], [1.558, 3.585, 10.196], [10.063, 0.141, 3.084], [13.582, 12.231, 11.695], [11.813, 4.001, 8.797], [7.349, 10.025, 5.608], [3.709, 1.658, 11.452], [0.865, 5.035, 0.796], [3.715, 2.965, 4.175], [3.811, 3.83, 7.557], [3.482, 7.666, 13.176], [4.602, 11.93, 7.442], [12.992, 5.295, 4.984], [3.492, 11.071, 4.148], [12.787, 0.143, 1.066], [2.98, 7.945, 6.963], [13.008, 1.701, 4.12], [11.155, 11.277, 5.525], [6.676, 0.895, 6.108]], "Si": [[2.505, 11.679, 8.333], [12.986, 7.016, 11.496], [8.961, 1.741, 1.805], [4.69, 1.049, 13.401], [9.577, 9.782, 6.283], [7.11, 8.336, 4.065], [7.376, 7.593, 12.909], [11.639, 3.624, 4.225], [0.9, 4.315, 6.394], [0.279, 4.699, 8.668], [12.305, 1.875, 9.522], [0.429, 6.917, 9.444], [10.822, 7.849, 11.122], [12.53, 9.819, 1.006], [6.709, 1.772, 2.481], [8.811, 0.608, 13.437], [1.611, 7.179, 0.609]]}}, "structure_relaxed_by_dft": {"cubic_cell_side_angstrom": 13.622, "positions_angstrom": {"Ge": [[8.289, 12.163, 3.852], [5.123, 10.126, 10.83], [6.739, 9.367, 0.728], [4.569, 0.757, 7.264], [3.667, 13.243, 3.322], [10.595, 4.979, 13.503], [13.305, 2.594, 11.374], [4.409, 6.286, 10.447], [10.271, 8.77, 1.539], [4.121, 5.221, 12.723], [2.64, 7.681, 9.383], [0.84, 8.75, 6.267], [11.781, 0.252, 4.68], [5.393, 5.042, 8.634], [0.771, 2.017, 5.946], [12.831, 4.848, 12.519], [2.369, 10.147, 2.294], [9.678, 7.322, 13.219], [8.617, 10.586, 1.781], [9.357, 7.493, 3.471], [8.949, 9.948, 8.614], [2.988, 11.383, 0.195], [6.201, 7.924, 10.763], [5.346, 10.983, 13.122], [2.768, 10.052, 10.049], [10.444, 1.707, 11.985], [8.121, 4.523, 5.366], [0.69, 0.628, 12.799], [6.434, 13.257, 12.941], [5.222, 1.489, 9.642], [7.812, 7.814, 8.927], [11.863, 11.869, 13.445], [2.573, 0.109, 0.956], [0.081, 8.576, 13.03], [13.204, 0.546, 7.62], [13.323, 8.241, 3.941], [10.697, 10.256, 10.377], [12.295, 11.676, 7.799], [10.363, 3.766, 2.062], [6.977, 11.27, 9.686], [1.454, 10.429, 12.098], [9.403, 11.985, 13.522], [3.154, 5.195, 5.428], [3.0, 1.073, 5.335], [6.309, 2.752, 4.73], [7.333, 5.918, 7.402]], "Se": [[6.484, 5.508, 13.451], [0.924, 11.241, 6.539], [5.507, 8.258, 2.482], [10.53, 2.213, 5.611], [6.178, 6.362, 5.218], [13.59, 10.645, 2.851], [9.672, 6.466, 9.616], [8.561, 5.28, 2.748], [10.18, 7.579, 5.767], [6.276, 13.088, 2.488], [10.211, 0.913, 9.659], [2.019, 7.73, 2.861], [12.807, 8.294, 7.952], [8.531, 10.583, 11.718], [6.998, 13.593, 10.458], [5.501, 2.794, 0.969], [9.142, 3.796, 12.073], [1.644, 0.12, 8.965], [6.695, 3.317, 9.742], [1.546, 3.594, 10.057], [10.176, 13.541, 2.728], [13.386, 12.16, 11.518], [11.69, 4.13, 8.555], [7.165, 9.928, 5.536], [3.596, 1.477, 11.443], [0.792, 5.006, 0.775], [3.847, 2.969, 4.103], [3.754, 3.837, 7.438], [3.48, 7.642, 13.224], [4.572, 11.921, 7.488], [12.681, 5.304, 5.031], [3.472, 10.958, 4.19], [12.632, 0.25, 0.882], [2.994, 7.918, 6.977], [13.521, 2.015, 3.605], [10.938, 11.237, 5.596], [6.7, 0.839, 6.173]], "Si": [[2.43, 11.701, 8.297], [12.852, 7.008, 11.386], [9.009, 1.688, 1.747], [4.579, 1.004, 13.459], [9.358, 9.69, 6.291], [7.096, 8.15, 4.071], [7.277, 7.521, 12.875], [11.749, 3.424, 4.103], [0.911, 4.428, 6.234], [0.285, 4.728, 8.508], [12.147, 2.002, 9.284], [0.386, 6.909, 9.344], [10.698, 7.867, 11.096], [12.392, 9.816, 0.997], [6.799, 1.731, 2.565], [8.686, 0.612, 13.27], [1.543, 7.151, 0.618]]}}, "notes_on_the_results": {"why_null": "Values of youngs_modulus_gpa, bulk_modulus_gpa and shear_modulus_gpa that aren't known to be sound are left out."}, "run_times": ["melt and quench on a learned NEP in LAMMPS, and an anneal on PET-MAD-S 1.6, 6 runs (100 atoms): 765 to 999 s each on 4 vCPUs (AMD EPYC, Intel Xeon).", "r²SCAN+rVV10 relaxation in VASP, 6 runs (100 atoms): 310 to 668 s each on 16 vCPUs (AMD EPYC, Intel Xeon).", "r²SCAN response to a field in VASP, 4 runs (100 atoms): 1,581 to 2,687 s each on 16 vCPUs (AMD EPYC, Intel Xeon).", "r²SCAN+rVV10 force constants in VASP, 4 runs (100 atoms): 354 to 676 s each on 16 vCPUs (AMD EPYC, Intel Xeon).", "r²SCAN+rVV10 elastic constants in VASP, 6 runs (100 atoms): 639 to 879 s each on 16 vCPUs (AMD EPYC, Intel Xeon).", "HSE06 levels in VASP, 4 runs (100 atoms): 99 to 181 s each on 16 vCPUs (AMD EPYC).", "r²SCAN optical spectrum in VASP, 4 runs (100 atoms): 384 to 448 s each on 16 vCPUs (AMD EPYC)."]}